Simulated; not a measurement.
{"formula": "MgS", "space_group": "Fm-3m", "property": "formation and cohesive energy", "units": {"formation energy": "eV per atom", "cohesive energy": "eV per atom"}, "notes": ["The measured volume is a single paper's, mostly at room temperature, and other papers' can differ from it by 1 or 2%.", "These energies are for 0 K, without zero-point motion, and without spin–orbit coupling unless their method names it.", "The starting structure is a measured one from the Crystallography Open Database, with 2 atoms in the primitive cell.", "A method without structure_from relaxed the crystal itself. Its time sums all of its runs on this crystal, with any search of magnetic orders. A method with structure_from starts from that ground state, whose runs its time leaves out, and so does one with relaxed_again_from, which then relaxes the crystal by its own method. Runs on elements and free atoms, which many crystals share, are mostly left out too. Machines differ, so like runs' times can differ severalfold. K-points are counted before symmetry."], "calculated": {"learned potentials": [{"method": "MACE-MPA-0 (a learned potential that was trained on PBE), at its own relaxed structure and not DFT's", "program": "UPET 0.3.1; MACE 0.3.16; ASE 3.30", "values": {"formation energy": -1.423}, "vCPU_hours": 0.35, "longest_run": "The learned potentials MACE-MPA-0, PET-MAD, PET-OMat and PET-OMATPES, relaxation in each (32 atoms): 1.9 min on 4 vCPUs (AMD EPYC)", "time_is_shared_with": ["PET-MAD", "PET-OMATPES", "PET-OMat"]}, {"method": "PET-MAD (a learned potential that was trained on r²SCAN), at its own relaxed structure and not DFT's", "program": "UPET 0.3.1; MACE 0.3.16; ASE 3.30", "values": {"formation energy": -1.684}, "vCPU_hours": 0.35, "longest_run": "The learned potentials MACE-MPA-0, PET-MAD, PET-OMat and PET-OMATPES, relaxation in each (32 atoms): 1.9 min on 4 vCPUs (AMD EPYC)", "time_is_shared_with": ["PET-OMATPES", "PET-OMat", "MACE-MPA-0"]}, {"method": "PET-OMat (a learned potential that was trained on PBE), at its own relaxed structure and not DFT's", "program": "UPET 0.3.1; MACE 0.3.16; ASE 3.30", "values": {"formation energy": -1.421}, "vCPU_hours": 0.35, "longest_run": "The learned potentials MACE-MPA-0, PET-MAD, PET-OMat and PET-OMATPES, relaxation in each (32 atoms): 1.9 min on 4 vCPUs (AMD EPYC)", "time_is_shared_with": ["PET-MAD", "PET-OMATPES", "MACE-MPA-0"]}, {"method": "PET-OMATPES (a learned potential that was trained on r²SCAN), at its own relaxed structure and not DFT's", "program": "UPET 0.3.1; MACE 0.3.16; ASE 3.30", "values": {"formation energy": -1.666}, "vCPU_hours": 0.35, "longest_run": "The learned potentials MACE-MPA-0, PET-MAD, PET-OMat and PET-OMATPES, relaxation in each (32 atoms): 1.9 min on 4 vCPUs (AMD EPYC)", "time_is_shared_with": ["PET-MAD", "PET-OMat", "MACE-MPA-0"]}], "the local density approximation": [{"method": "LDA", "program": "our DFT code", "notes": ["Its PAW files were made for PBE, and in tests two programs' LDA formation energies typically differed by 0.01 eV per atom, and by 0.02 in oxides."], "values": {"formation energy": -1.541}, "vCPU_hours": 0.012, "longest_run": "Our DFT code, LDA relaxation (2 atoms, 7×7×7 k-mesh, 3 steps): 3 s on 4 vCPUs (Intel Xeon)"}], "GGAs": [{"method": "BLYP", "program": "our DFT code", "values": {"formation energy": -1.539}, "vCPU_hours": 0.013, "longest_run": "Our DFT code, BLYP relaxation (2 atoms, 6×6×6 k-mesh, 5 steps): 3 s on 4 vCPUs (Intel Xeon)"}, {"method": "PBE", "program": "VASP 6.6.1", "values": {"formation energy": -1.436}}, {"method": "PBE", "program": "our DFT code", "values": {"formation energy": -1.443}, "vCPU_hours": 0.01, "longest_run": "Our DFT code, PBE relaxation (2 atoms, 6×6×6 k-mesh, 4 steps): 3 s on 4 vCPUs (Intel Xeon)"}, {"method": "PBEsol", "program": "our DFT code", "values": {"formation energy": -1.487}, "vCPU_hours": 0.01, "longest_run": "Our DFT code, PBEsol single point (2 atoms, 6×6×6 k-mesh, spin-polarised): 3 s on 4 vCPUs (Intel Xeon)"}, {"method": "PBEsol", "program": "VASP 6.6.1", "values": {"formation energy": -1.481}}, {"method": "revPBE", "program": "our DFT code", "values": {"formation energy": -1.378}, "vCPU_hours": 0.01, "longest_run": "Our DFT code, revPBE single point (2 atoms, 1,024 k-points): 3 s on 4 vCPUs (Intel Xeon)"}, {"method": "RPBE", "program": "our DFT code", "values": {"formation energy": -1.365}, "vCPU_hours": 0.011, "longest_run": "Our DFT code, RPBE relaxation (2 atoms, 6×6×6 k-mesh, 5 steps): 3 s on 4 vCPUs (Intel Xeon)"}], "GGAs with dispersion forces": [{"method": "BEEF-vdW", "program": "VASP 6.6.1", "values": {"formation energy": -1.484}}, {"method": "optB86b-vdW", "program": "VASP 6.6.1", "values": {"formation energy": -1.564}}, {"method": "optB88-vdW", "program": "VASP 6.6.1", "values": {"formation energy": -1.625}}, {"method": "PBE+D3", "program": "our DFT code", "values": {"formation energy": -1.557}, "vCPU_hours": 0.019, "longest_run": "Our DFT code, PBE+D3 relaxation (2 atoms, 6×6×6 k-mesh, 4 steps): 4 s on 4 vCPUs (Intel Xeon)"}, {"method": "rev-vdW-DF2", "program": "VASP 6.6.1", "values": {"formation energy": -1.556}}, {"method": "revPBE+D3", "program": "our DFT code", "values": {"formation energy": -1.628}, "vCPU_hours": 0.013, "longest_run": "Our DFT code, revPBE+D3 single point (2 atoms, 6×6×6 k-mesh, spin-polarised): 3 s on 4 vCPUs (Intel Xeon)"}, {"method": "rVV10", "program": "VASP 6.6.1", "values": {"formation energy": -1.533}}, {"method": "vdW-DF-cx", "program": "VASP 6.6.1", "values": {"formation energy": -1.556}}, {"method": "vdW-DF2", "program": "VASP 6.6.1", "values": {"formation energy": -1.628}}, {"method": "vdW-DF3-opt2", "program": "VASP 6.6.1", "values": {"formation energy": -1.558}}, {"method": "BEEF-vdW, with its ensemble's spread", "program": "VASP 6.6.1", "relaxed_again_from": "r²SCAN", "uncertainty_of_the_calculation": {"formation energy": 0.21}, "values": {"formation energy": -1.484}}], "meta-GGAs": [{"method": "LAK", "program": "VASP 6.6.1", "values": {"formation energy": -1.622}}, {"method": "MS2", "program": "VASP 6.6.1", "values": {"formation energy": -1.602}}, {"method": "OFR2", "program": "VASP 6.6.1", "notes": ["In our tests this functional took one or more elements, which it isn't run on, to energies that seem too low by over 0.1 eV per atom. A compound could do the same."], "values": {"formation energy": -1.529}}, {"method": "revTPSS", "program": "VASP 6.6.1", "notes": ["In our tests this functional took one or more elements, which it isn't run on, to energies that seem too low by over 0.1 eV per atom. A compound could do the same."], "values": {"formation energy": -1.563}}, {"method": "r²SCAN", "program": "our DFT code", "values": {"formation energy": -1.677, "cohesive energy": 4.01}, "vCPU_hours": 0.01, "longest_run": "Our DFT code, r²SCAN single point (2 atoms, 6×6×6 k-mesh, spin-polarised): 2 s on 4 vCPUs (Intel Xeon)"}, {"method": "r²SCAN", "program": "VASP 6.6.1", "values": {"formation energy": -1.682, "cohesive energy": 4.0}}, {"method": "r²SCAN", "program": "ABINIT 10.8.3", "values": {"formation energy": -1.686}}, {"method": "r²SCAN+D3", "program": "our DFT code", "values": {"formation energy": -1.722}, "vCPU_hours": 0.013, "longest_run": "Our DFT code, r²SCAN+D3 single point (2 atoms, 6×6×6 k-mesh, spin-polarised): 4 s on 4 vCPUs (Intel Xeon)"}, {"method": "r²SCAN+D4", "program": "our DFT code", "values": {"formation energy": -1.722}, "vCPU_hours": 0.022, "longest_run": "Our DFT code, r²SCAN+D4 relaxation (2 atoms, 6×6×6 k-mesh, 4 steps): 6 s on 4 vCPUs (Intel Xeon)"}, {"method": "r²SCAN+rVV10", "program": "our DFT code", "values": {"formation energy": -1.699, "cohesive energy": 4.15}, "vCPU_hours": 0.024, "longest_run": "Our DFT code, r²SCAN+rVV10 relaxation (2 atoms, 6×6×6 k-mesh, 4 steps): 9 s on 4 vCPUs (Intel Xeon)"}, {"method": "r²SCAN-L", "program": "VASP 6.6.1", "notes": ["In our tests this functional took one or more elements, which it isn't run on, to energies that seem too low by over 0.1 eV per atom. A compound could do the same."], "values": {"formation energy": -1.609}}, {"method": "SCAN", "program": "VASP 6.6.1", "values": {"formation energy": -1.692}}], "hybrid functionals": [{"method": "B3LYP", "program": "our DFT code", "values": {"formation energy": -1.681}, "vCPU_hours": 0.24, "longest_run": "Our DFT code, B3LYP relaxation (2 atoms, 5×5×5 k-mesh, 4 steps): 41 s on 16 vCPUs (Intel Xeon)"}, {"method": "HSE06", "program": "our DFT code", "values": {"formation energy": -1.59}, "vCPU_hours": 0.047, "longest_run": "Our DFT code, HSE06 relaxation (2 atoms, 5×5×5 k-mesh, 3 steps): 5 s on 16 vCPUs (Intel Xeon)"}, {"method": "HSE06", "program": "VASP 6.6.1", "values": {"formation energy": -1.581}}, {"method": "HSE06+D3", "program": "our DFT code", "values": {"formation energy": -1.714}, "vCPU_hours": 0.079, "longest_run": "Our DFT code, r²SCAN+rVV10 relaxation (2 atoms, 6×6×6 k-mesh, 4 steps): 9 s on 4 vCPUs (Intel Xeon)"}, {"method": "HSEsol", "program": "our DFT code", "values": {"formation energy": -1.631}, "vCPU_hours": 0.24, "longest_run": "Our DFT code, HSEsol relaxation (2 atoms, 5×5×5 k-mesh, 4 steps): 35 s on 16 vCPUs (Intel Xeon)"}, {"method": "PBE0", "program": "our DFT code", "values": {"formation energy": -1.604}, "vCPU_hours": 0.084, "longest_run": "Our DFT code, PBE0 single point with band energies (2 atoms, 5×5×5 k-mesh, bands at 3 k-points): 10 s on 16 vCPUs (Intel Xeon)"}, {"method": "r²SCAN0", "program": "our DFT code", "values": {"formation energy": -1.748}, "vCPU_hours": 0.15, "longest_run": "Our DFT code, r²SCAN0 single point with band energies (2 atoms, 5×5×5 k-mesh, bands at 3 k-points): 25 s on 16 vCPUs (Intel Xeon)"}, {"method": "r²SCANh", "program": "our DFT code", "values": {"formation energy": -1.707}, "vCPU_hours": 0.076, "longest_run": "Our DFT code, r²SCANh single point with band energies (2 atoms, 5×5×5 k-mesh, bands at 3 k-points): 8 s on 16 vCPUs (Intel Xeon)"}], "the RPA": [{"method": "RPA", "program": "VASP 6.6.1", "structure_from": "r²SCAN", "uncertainty_of_the_calculation": {"formation energy": 0.03, "cohesive energy": 0.05}, "notes": ["The RPA's orbitals, r²SCAN's and not PBEsol's, were chosen here partly because they matched measured energies and volumes slightly better, in tests that may have included this crystal."], "values": {"formation energy": -1.76, "cohesive energy": 3.81}}], "quantum Monte Carlo and coupled clusters": [{"method": "AFQMC", "program": "Our DFT code; VASP 6.6.1", "structure_from": "r²SCAN", "uncertainty_of_the_calculation": {"cohesive energy": 0.06}, "notes": ["Our DFT code calculated the energy by auxiliary-field quantum Monte Carlo (AFQMC) for the structure that r²SCAN relaxed, in a supercell of 8 atoms at one k-point, with a basis made from PBEsol's orbitals. VASP carried it to the infinite crystal by the random-phase approximation (RPA) on Hartree–Fock orbitals."], "values": {"cohesive energy": 4.02}}, {"method": "diffusion Monte Carlo", "program": "QMCPACK 4.4.0; Quantum ESPRESSO 7.5", "structure_from": "r²SCAN", "uncertainty_of_the_calculation": {"cohesive energy": 0.07}, "values": {"cohesive energy": 3.93}, "notes_on_the_results": {"notes": ["The walks' statistics alone give an error of 0.012. In our tests this set-up bound four binary compounds of Mg or Al too weakly, by 0.05 to 0.12 eV per atom, so the cohesive energy of MgS may be too low by about that much."]}}]}, "without_a_value": [{"methods": ["AM05 in VASP"], "why": "It ran, and gave no value of this that we count. Its report says: Elemental S couldn't be calculated in AM05, so there is no formation energy."}]}